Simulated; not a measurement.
{"formula": "SrCaH4", "space_group": "Pnma", "property": "relaxed structure and formation energy", "method": {"name": "r²SCAN", "program": "dft", "known_error": "On compounds other than oxides and halides in our tests, it missed measured formation enthalpies by 0.06 eV per atom and volumes by 1.6% on average. Its competing phases and elements may have used any of our builds. Put on one zero, their energies agreed within 0.13 meV per atom in nine of ten, but about one magnetic run in fifty ended in another state."}, "notes": ["A learned potential took the relaxation's first steps, and DFT finished it. No distortion of lower symmetry was looked for, except any that an order of spins or orbitals brings, so the crystal may be unstable against one.", "The hull is built from a list of measured and predicted phases of these elements, in the same method. Most of those were relaxed by a learned potential and then loosely by DFT, which in a few left the potential's cell as it was.", "The formation energy leaves out zero-point energy, which matters with so much hydrogen.", "A label such as H1 counts that element's sites, in the structure's order.", "The formation energy is relative to fcc Sr (ferromagnetic in r²SCAN, unlike the real metal; the moments lower that metal by about 8 meV per Sr atom), fcc Ca and H₂ molecules.", "The gap in r²SCAN is typically 20 to 30% too narrow, by our tests."], "values": {"formation_energy_eV_per_atom": -0.651, "energy_above_hull_meV_per_atom": 16, "cohesive_energy_eV_per_atom": 2.85, "band_gap_eV": 3.55, "gap_is_direct": false, "least_direct_gap_eV": 3.87, "density_g_per_cm3": 2.74, "volume_Å3_per_atom": 13.31, "magnetic_order": "none", "dimensions_of_bonding": 3, "is_polar": false, "nearest_neighbours_Å": {"Ca–H": 2.21, "Sr–H": 2.42}, "neighbours": {"Sr": "9 H at 2.42 to 2.76 Å", "Ca": "9 H at 2.21 to 2.65 Å", "H1": "1 Ca at 2.21 Å and 3 Sr (2 at 2.42 and 1 at 2.44 Å)", "H2": "4 Ca (2 at 2.52 and 2 at 2.65 Å) and 1 Sr at 2.56 Å", "H3": "2 Ca at 2.24 and 2.26 Å and 2 Sr at 2.42 Å", "H4": "3 Sr (1 at 2.56 and 2 at 2.76 Å) and 2 Ca at 2.56 Å"}, "shortest_distances_of_other_pairs_Å": {"Ca–Ca": 3.5, "Sr–Ca": 3.64, "Sr–Sr": 3.72}, "lowest_mixture_of_other_formulas": [{"formula": "CaH2", "space_group": "Pnma", "share_of_atoms": 0.5, "formation_energy_eV_per_atom": -0.673, "structure_is_from": "the Materials Project"}, {"formula": "SrH2", "space_group": "Pnma", "share_of_atoms": 0.5, "formation_energy_eV_per_atom": -0.661, "structure_is_from": "the Materials Project"}], "energy_above_that_mixture_meV_per_atom": 16}, "structure": {"cell": {"a": 6.11, "b": 3.72, "c": 14.054}, "sites": [["Sr", "4c", 0.2366, 0.25, 0.0688], ["Ca", "4c", 0.2668, 0.25, 0.8104], ["H", "4c", 0.0169, 0.25, 0.9241], ["H", "4c", 0.0301, 0.25, 0.2274], ["H", "4c", 0.1271, 0.25, 0.6612], ["H", "4c", 0.156, 0.25, 0.4315]], "relaxed_in": "r²SCAN", "before_relaxation": {"source": "a calculated one from the Alexandria database", "space_group": "Pnma", "cell": {"a": 6.089, "b": 3.714, "c": 13.986}, "sites": [["Sr", "4c", 0.2377, 0.25, 0.0688], ["Ca", "4c", 0.2664, 0.25, 0.8104], ["H", "4c", 0.0156, 0.25, 0.9241], ["H", "4c", 0.0295, 0.25, 0.228], ["H", "4c", 0.1269, 0.25, 0.6609], ["H", "4c", 0.1578, 0.25, 0.4312]]}}, "notes_on_the_results": {"notes": ["Through its 9 H, Sr shares faces with 2 Sr and 1 Ca, edges with 4 Sr and 6 Ca, and corners with 2 Ca. Through its 9 H, Ca shares faces with 1 Sr and 4 Ca, edges with 6 Sr, and corners with 2 Sr and 4 Ca.", "Another structure of this formula, one built by analogy with a form of SrMgH₄, in space group Cmcm, lies 71 meV per atom above the crystal.", "The relaxed crystal is itself among the listed phases, one from Alexandria.", "No moments survive from a start with parallel spins.", "The band gap is indirect, from Γ to a point near k = (0, 0.38, 0). The least direct gap lies at Γ. Here k is in the reciprocal axes of the conventional cell."]}, "run_times": {"relaxation_and_ground_state": ["The learned potential PET-MAD, first guess at the structure, which DFT may not use (24 atoms): 12 s on 4 vCPUs (Intel Xeon).", "r²SCAN single point (24 atoms, 30 k-points, spin-polarised): 7 s on 16 vCPUs (Intel Xeon).", "r²SCAN single point (24 atoms, 120 k-points): 3 s on one H100 GPU.", "r²SCAN relaxation (24 atoms, 30 k-points, 5 steps): 8 s on 4 vCPUs (AMD EPYC 9R45).", "r²SCAN single point with band energies, 2 runs (24 atoms, 30 k-points): 13 s (bands at 57 k-points) and 13 s (bands at 11 k-points) on 4 vCPUs.", "Together these used 4.9 vCPU-minutes and 3 s of an H100."]}}